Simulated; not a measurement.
{"series": "Capture at the levels of Ru_i in 4H-SiC", "what_changes": "the charge", "about": "These values are gathered from the members' own records, and the series may have further members that aren't given here. A pair of members is compared in the methods that have both. The methods disagree on it if two put it in opposite orders, each by more than any stated margin, and it's otherwise too close to tell if one is within that margin. Signs are counted likewise. A percentage is null where the mean size is within the margin. Agreement between methods doesn't show that they're right.", "quantities": [{"quantity": "the level above the valence band, in eV", "methods_and_checks": ["DFT, in supercells of 120 to 224 sites, with the screened hybrid HSE06, r²SCAN with 1/ε∞ of exact exchange (DD-r²SCAN), the middle-range hybrid HISS and plain r²SCAN. Each has its own band edges and its own curves, along the line between the two charges' minima. A small v is a vacancy. HSE06's levels passed their lab check, missing 55 measured ones, mostly in Si, Ge and GaN, by 0.13 eV on average (10% of the gap), while HISS's and r²SCAN's failed it. HSE06's differences within a host missed by 0.14 eV, nearly their own mean size, its only three in oxides were about 0.4 eV too shallow, and no gate oxide or silicon nitride was checked."], "members": [{"member": "(+2/+1)", "note": "Its own record has further notes.", "HSE06": 2.1, "DD-r²SCAN": 2.2, "HISS": 2.4, "r²SCAN": 1.68}, {"member": "(0/-1)", "note": "0 is never the stable charge. Its own record has further notes.", "HSE06": 2.18, "DD-r²SCAN": 2.26, "HISS": 2.57, "r²SCAN": 1.72}, {"member": "(-1/-2)", "note": "Its own record has further notes.", "HSE06": 2.45, "DD-r²SCAN": 2.63, "HISS": 2.88, "r²SCAN": 2.09}], "agreement": {"margin": 0.03, "all methods": {"on_each_member's_sign": {"agree": 3, "disagree": 0}, "on_each_pair's_order": {"agree": 3, "disagree": 0}}, "DD-r²SCAN against HSE06": {"on_each_member's_sign": {"agree": 3, "disagree": 0}, "on_each_pair's_order": {"agree": 3, "disagree": 0}, "mean_difference": 0.12, "mean_absolute_difference_as_percent_of_the_mean_size": 5.3, "mean_absolute_difference_in_changes_between_members_as_percent_of_their_mean_size": 28.6}, "HISS against HSE06": {"on_each_member's_sign": {"agree": 3, "disagree": 0}, "on_each_pair's_order": {"agree": 3, "disagree": 0}, "mean_difference": 0.373, "mean_absolute_difference_as_percent_of_the_mean_size": 16.6, "mean_absolute_difference_in_changes_between_members_as_percent_of_their_mean_size": 37.1}, "r²SCAN against HSE06": {"on_each_member's_sign": {"agree": 3, "disagree": 0}, "on_each_pair's_order": {"agree": 3, "disagree": 0}, "mean_difference": -0.413, "mean_absolute_difference_as_percent_of_the_mean_size": 18.4, "mean_absolute_difference_in_changes_between_members_as_percent_of_their_mean_size": 28.6}}}, {"quantity": "the mean of the two charges' relaxation energies, in eV", "methods_and_checks": ["DFT, in supercells of 120 to 224 sites, with the screened hybrid HSE06, r²SCAN with 1/ε∞ of exact exchange (DD-r²SCAN), the middle-range hybrid HISS and plain r²SCAN. Each has its own band edges and its own curves, along the line between the two charges' minima. A small v is a vacancy. These missed their lab check: 20 in HSE06, mostly in GaN, were too large by 0.17 eV on average (53% of their mean), as an offset and not a factor, though changes within a host were good to 28%."], "members": [{"member": "(+2/+1)", "note": "Its own record has further notes.", "HSE06": 0.35, "DD-r²SCAN": 0.38, "HISS": 0.44, "r²SCAN": 0.3}, {"member": "(0/-1)", "note": "0 is never the stable charge. Its own record has further notes.", "HSE06": 0.67, "DD-r²SCAN": 0.67, "HISS": 0.75, "r²SCAN": 0.6}, {"member": "(-1/-2)", "note": "Its own record has further notes.", "HSE06": 0.55, "HISS": 0.6, "r²SCAN": 0.52}]}, {"quantity": "the classical barrier to capturing an electron, in eV, where the level is in the gap and the curves give one under 2.5", "methods_and_checks": ["DFT, in supercells of 120 to 224 sites, with the screened hybrid HSE06, r²SCAN with 1/ε∞ of exact exchange (DD-r²SCAN), the middle-range hybrid HISS and plain r²SCAN. Each has its own band edges and its own curves, along the line between the two charges' minima. A small v is a vacancy. These missed their lab check: half of 16 in HSE06 were 0.12 to 2.3 eV where the measured activation energy is under 0.09, so a high one doesn't show that the real capture is slow."], "members": [{"member": "(+2/+1)", "note": "Its own record has further notes. HSE06's, DD-r²SCAN's, HISS's and r²SCAN's rest on an extended curve."}, {"member": "(0/-1)", "note": "0 is never the stable charge. Its own record has further notes. r²SCAN's rests on an extended curve.", "HSE06": 0.02, "HISS": 0.05, "r²SCAN": 0.01}, {"member": "(-1/-2)", "note": "Its own record has further notes.", "HSE06": 0.01, "DD-r²SCAN": 0.08, "HISS": 0.03, "r²SCAN": 0.0}]}]}